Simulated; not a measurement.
{"formula": "YI4", "space_group": "C2/m", "property": "orbital make-up of the electronic states", "method": {"name": "r²SCAN+rVV10, with Löwdin's projections of the states", "program": "our DFT code", "known_error": "In our tests on 61 crystals, our DFT code and VASP agreed within 0.05 eV on a centre and 1 point on a share nine times in ten, but another choice of orbitals often changes a share by 10 to 60% of itself, and typically moves a centre by 0.1 eV, or by 0.3 for an early metal's d and 0.7 for a metal's p."}, "notes": ["Our DFT code projects the states on free atoms' orbitals, made orthogonal by Löwdin's method, and our own script averages over energy, so counts and shares are approximate.", "A shell's centre is the mean energy of the middle 80% of its filled states, over all its element's atoms, and its marks are the means around their 10% and 90% points. Its count includes its share of the bonds, so a formally empty shell has one too.", "Energies are from the valence-band top, and states are counted down to −17 eV. A shell may have gaps between its marks, so its centre is a mean and needn't be a level. Weight in a distant band can pull a mark far out, and the centre too.", "The shares of the highest filled and the lowest empty state are means over any states that are degenerate with them. Those within 0.3 eV can differ, since a flatter band nearby can outweigh that state.", "The rest of the states lies in shells that aren't named, such as most elements' outer s, or in no orbital, as between the atoms. Most metals' empty p shells aren't projected on, so their neighbours' counts and shares take in part of that weight.", "The d shell of Y is wide enough to take in part of the neighbours' states, so its weight in the filled states can be too high.", "These states are calculated without spin–orbit coupling, which would split I 5p.", "The remaining notes are on the crystal's structure and ground state.", "The gap of a halide in r²SCAN+rVV10 is typically 25 to 35% too narrow, by our tests.", "With spin–orbit coupling a gap in r²SCAN+rVV10 is usually too narrow, so it needn't be nearer the real one than the gap without."], "caution": "The crystal's structure or ground state is in some doubt; see the notes after the results.", "structure": {"cell": {"a": 7.456, "b": 13.036, "c": 10.567, "beta": 104.24}, "sites": [["Y", "4g", 0, 0.1669, 0], ["I", "4i", 0.108, 0, 0.8325], ["I", "4i", 0.3154, 0, 0.4788], ["I", "8j", 0.1115, 0.3265, 0.8269]], "relaxed_in": "r²SCAN+rVV10", "starting_structure": "a calculated one from the Open Quantum Materials Database"}, "values": {"filled_shells": {"Y 4d": {"electrons_per_atom": 1.8, "centre_eV": null, "lower_mark_eV": null, "upper_mark_eV": -1.1}, "I 5p": {"electrons_per_atom": 5.2, "centre_eV": -1.66, "lower_mark_eV": -3.0, "upper_mark_eV": -0.4}}, "shares_within_0.3_eV_of_the_valence_band_top_percent": {"I 5p": 98, "Y 4d": 1, "the rest": 1}, "shares_within_0.3_eV_of_the_conduction_band_bottom_percent": {"I 5p": 91, "Y 4d": 2, "the rest": 8}, "shares_of_the_highest_filled_state_percent": {"I 5p": 98, "Y 4d": 1, "the rest": 1}, "shares_of_the_lowest_empty_state_percent": {"I 5p": 90, "Y 4d": 2, "the rest": 8}}, "ground_state": {"method": "r²SCAN+rVV10", "program": "our DFT code", "energy_above_hull_meV_per_atom": 71, "magnetic_order": "none"}, "notes_on_the_results": {"notes": ["Part of Y 4d lies far down, among the s bands, which pull its lower mark down to −10.0 eV, and can pull its centre too, which comes out at −2.66 eV, so neither is given as a value.", "The remaining notes are on the crystal's structure and ground state.", "The crystal's relaxation moved far from the starting structure."]}, "run_times": {"this_property": ["Our DFT code, r²SCAN+rVV10 single point with density of states (10 atoms, 48 k-points, 486-point k-mesh for the density of states): 47 s on 16 vCPUs (Intel Xeon)."]}}